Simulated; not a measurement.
{"formula": "Ba3Pd2As2", "space_group": "Immm", "property": "relaxed structure and formation energy", "method": {"name": "r²SCAN+rVV10", "program": "dft"}, "notes": ["A learned potential took the relaxation's first steps, and DFT finished it. No distortion of lower symmetry was looked for, except any that an order of spins or orbitals brings, so the crystal may be unstable against one.", "The hull is built from a list of measured and predicted phases of these elements, in the same method. Most of those were relaxed by a learned potential and then loosely by DFT, which in a few left the potential's cell as it was.", "In our tests the cohesive energies of 22 transition metals missed by 0.4 eV per atom on average, and a compound carries its elements' errors in proportion.", "The states at the Fermi level are averaged over about 0.1 eV.", "A label such as Ba1 counts that element's sites, in the structure's order.", "The formation energy is relative to bcc Ba, fcc Pd (ferromagnetic in r²SCAN+rVV10, unlike the real metal; the moments lower that metal by about 10 meV per Pd atom) and grey As.", "Our list of phases has no other structure of this formula, so none was compared."], "structure": {"cell": {"a": 4.625, "b": 4.662, "c": 18.79}, "sites": [["Ba", "2a", 0, 0, 0], ["Ba", "4j", 0.5, 0, 0.1827], ["Pd", "4i", 0, 0, 0.4247], ["As", "4j", 0.5, 0, 0.3676]], "relaxed_in": "r²SCAN+rVV10", "before_relaxation": {"source": "a calculated one from the Alexandria database", "space_group": "Immm", "cell": {"a": 4.642, "b": 4.759, "c": 19.19}, "sites": [["Ba", "2a", 0, 0, 0], ["Ba", "4j", 0.5, 0, 0.1826], ["Pd", "4i", 0, 0, 0.4254], ["As", "4j", 0.5, 0, 0.3676]]}}, "values": {"formation_energy_eV_per_atom": -1.039, "energy_above_hull_meV_per_atom": 43, "cohesive_energy_eV_per_atom": 4.14, "band_gap_eV": 0.0, "states_at_fermi_level_per_eV_per_atom": 0.33, "unenhanced_sommerfeld_coefficient_mJ_per_K2_per_mol_of_atoms": 0.77, "density_g_per_cm3": 6.35, "volume_Å3_per_atom": 28.94, "magnetic_order": "none", "dimensions_of_bonding": 3, "is_polar": false, "nearest_neighbours_Å": {"Pd–As": 2.55, "Ba–Pd": 3.08, "Ba–As": 3.41}, "neighbours": {"Ba1": "4 As at 3.41 Å [BaAs₄ square, angles 86 to 94°]", "Ba2": "2 Pd at 3.08 Å (98° apart) and 5 As (4 at 3.42 and 1 at 3.47 Å)", "Pd": "2 As at 2.55 Å (130° apart), 1 Pd at 2.83 Å and 2 Ba at 3.08 Å", "As": "2 Pd at 2.55 Å (130° apart) and 7 Ba (2 at 3.41, 4 at 3.42 and 1 at 3.47 Å)"}, "lowest_mixture_of_other_formulas": [{"formula": "Ba5As4", "space_group": "Cmce", "share_of_atoms": 0.429, "formation_energy_eV_per_atom": -1.375, "structure_is_by_analogy": true}, {"formula": "BaPd2", "space_group": "Fd-3m", "share_of_atoms": 0.286, "formation_energy_eV_per_atom": -0.657, "structure_is_from": "the Materials Project"}, {"formula": "BaPdAs", "space_group": "P-6m2", "share_of_atoms": 0.286, "formation_energy_eV_per_atom": -1.069, "structure_is_from": "the Materials Project"}], "energy_above_that_mixture_meV_per_atom": 43}, "notes_on_the_results": {"notes": ["Through its 4 As, Ba1 shares edges with 6 Ba, and corners with 12 Ba (Ba–As–Ba 132 to 137°). Through its 5 As, Ba2 shares edges with 10 Ba, and corners with 10 Ba (Ba–As–Ba 132 to 148°). That count leaves out Pd.", "The relaxed crystal is itself among the listed phases, one from Alexandria.", "No moments survive from a start with parallel spins."], "on_the_method": {"known_error": "On compounds with a large volume per atom in our tests, it missed measured formation enthalpies by 0.06 eV per atom and volumes by 1.7% on average. Its competing phases and elements may have used any of our builds. Put on one zero, their energies agreed within 0.13 meV per atom in nine of ten, but about one magnetic run in fifty ended in another state."}}, "run_times": {"relaxation_and_ground_state": ["The learned potential PET-MAD, first guess at the structure, which DFT may not use (7 atoms): 18 s on 4 vCPUs (AMD EPYC).", "r²SCAN+rVV10 single point, 3 runs (7 atoms): from 8 s (160 k-points, light settings) to 11 s (160 k-points, spin-polarised, light settings) on 4 vCPUs (AMD EPYC), summing to 29 s.", "r²SCAN+rVV10 single point (7 atoms, 512 k-points): 5 s on 16 vCPUs (AMD EPYC).", "r²SCAN+rVV10 relaxation (7 atoms, 240 k-points, 5 steps): 7 s on 16 vCPUs (AMD EPYC).", "r²SCAN+rVV10 single point with band energies (7 atoms, 243 k-points, bands at 220 k-points): 8 s on 16 vCPUs (AMD EPYC).", "Together these used 8.5 vCPU-minutes."]}}